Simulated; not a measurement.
{"formula": "HoFeC2", "space_group": "Amm2", "property": "vacancy", "of": {"defect": "Fe vacancy", "charge": 0}, "method": {"name": "r²SCAN supercell, relaxed in a fixed cell", "program": "our DFT code", "known_error": "In 25 pure metals the vacancy's energy was 0.3 eV from the measured one on average and up to 1.1 eV off; no alloy or metallic compound was checked, and of magnetic compounds only two oxides, whose O vacancies were 0.3 and 0.9 eV too high."}, "notes": ["It is in an antiferromagnetic supercell of 64 atoms that repeats every 9.4 Å.", "The 4f electrons of Ho are held in the core, so their moments are left out, and their number can't change beside a vacancy.", "The remaining notes are on the crystal's structure and ground state.", "Ho is calculated as trivalent, with its 4f electrons held in the core, so their moment and levels are left out. Its PAW file is pslibrary's, regenerated with an added f projector that was set by agreement with VASP.", "r²SCAN puts the magnetic metals Cr, Fe and Co too low in energy beside many of their compounds, so one that has been made can seem unstable, most of all where that element is among its competing phases.", "r²SCAN can give a metal moments that are too large, or that the real one lacks, and can choose the wrong order."], "caution": "Some of these results are doubtful; see the notes after them.", "structure": {"cell": {"a": 3.629, "b": 4.509, "c": 5.913}, "sites": [["Ho", "2a", 0, 0, 0], ["Fe", "2b", 0.5, 0, 0.4083], ["C", "4e", 0.5, 0.1574, 0.7144]], "relaxed_in": "r²SCAN", "starting_structure": "a calculated one from the Materials Project"}, "values": {"formation_energy_with_its_atom_put_in_its_element_eV": 1.14, "the_same_with_no_atom_moved_eV": 1.66, "element_as": "ferromagnetic bcc Fe (space group Im-3m)", "change_of_net_moment_without_4f_moments_muB": 1.6}, "ground_state": {"method": "r²SCAN", "program": "our DFT code", "energy_above_hull_meV_per_atom": 25, "magnetic_order_without_4f_moments": "antiferromagnetic"}, "notes_on_the_results": {"notes": ["Relaxing moves the nearest atoms: 4 C by 0.08 Å outwards.", "A learned potential (PET-OMat) gave DFT its first guess, and found no other low minimum by pushing the atoms around this vacancy.", "The crystal lies above a mixture that has elemental Fe, so Fe's chemical potential in it may be above the element's, which would raise the energy by as much.", "The remaining notes are on the crystal's structure and ground state.", "Against the structure on which the magnetic orders were first compared, the lowest one's relaxation strains the crystal by up to 1.6%."]}, "run_times": {"this_property": ["The learned potential PET-OMat, relaxations of a supercell with a vacancy (63 atoms, 1 defect position): 45 s on 16 vCPUs (AMD EPYC).", "Our DFT code, r²SCAN relaxation in a fixed cell, 2 runs (3×3×3 k-mesh, spin-polarised): 68 s (63 atoms, 6 steps) and 80 s (64 atoms, 5 steps) on 16 vCPUs (AMD EPYC).", "Our DFT code, r²SCAN single point, 3 runs (spin-polarised): from 20 s (8 atoms, 1,536 k-points) to 4.7 min (63 atoms, 192 k-points) on 16 vCPUs (AMD EPYC), summing to 6.0 min.", "Our DFT code, r²SCAN single point (8 atoms, 216 k-points, spin-polarised): 34 s on 4 vCPUs (Intel Xeon).", "Together these used 2.5 vCPU-hours.", "Its runs, timed or not, include those on the perfect crystal, but not any shared ones behind its element's energy."]}}